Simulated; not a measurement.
{"formula": "Tl5Br2F3", "space_group": "C2/m", "property": "orbital make-up of the electronic states", "method": {"name": "r²SCAN+rVV10, with Löwdin's projections of the states", "program": "our DFT code", "known_error": "In our tests on 61 crystals, our DFT code and VASP agreed within 0.05 eV on a centre and 1 point on a share nine times in ten, but another choice of orbitals often changes a share by 10 to 60% of itself, and typically moves a centre by 0.1 eV, or by 0.3 for an early metal's d and 0.7 for a metal's p."}, "notes": ["Our DFT code projects the states on free atoms' orbitals, made orthogonal by Löwdin's method, and our own script averages over energy, so counts and shares are approximate.", "A shell's centre is the mean energy of the middle 80% of its filled states, over all its element's atoms, and its marks are the means around their 10% and 90% points. Its count includes its share of the bonds, so a formally empty shell has one too.", "What a shell has below the lowest energy that is counted, as in the 2s bands of N, O and F, is left out, so its count can be short.", "Energies are from the valence-band top, and states are counted down to −12 eV, or −17 for Tl 6s. A shell may have gaps between its marks, so its centre is a mean and needn't be a level. Weight in a distant band can pull a mark far out, and the centre too.", "The shares of the highest filled and the lowest empty state are means over any states that are degenerate with them. Those within 0.3 eV can differ, since a flatter band nearby can outweigh that state.", "The rest of the states lies in shells that aren't named, such as most elements' outer s, or in no orbital, as between the atoms.", "These states are calculated without spin–orbit coupling, which would split Br 4p and Tl 6p.", "The remaining notes are on the crystal's structure and ground state.", "Without spin–orbit coupling, the gap in r²SCAN+rVV10 of a halide of Tl or Pb is typically about 10% too narrow.", "With spin–orbit coupling a gap in r²SCAN+rVV10 is usually too narrow, so it needn't be nearer the real one than the gap without."], "caution": "The crystal's structure or ground state is in some doubt; see the notes after the results.", "values": {"filled_shells": {"Tl 6s": {"electrons_per_atom": 1.8, "centre_eV": -3.34, "lower_mark_eV": -5.5, "upper_mark_eV": -0.6}, "Tl 6p": {"electrons_per_atom": 0.7, "centre_eV": -3.09, "lower_mark_eV": -5.3, "upper_mark_eV": -1.2}, "Br 4p": {"electrons_per_atom": 5.4, "centre_eV": -1.46, "lower_mark_eV": -3.2, "upper_mark_eV": -0.5}, "F 2p": {"electrons_per_atom": 5.6, "centre_eV": -3.19, "lower_mark_eV": -5.1, "upper_mark_eV": -1.7}}, "shares_within_0.3_eV_of_the_valence_band_top_percent": {"Br 4p": 58, "Tl 6s": 31, "F 2p": 8, "Tl 6p": 3, "the rest": 1}, "shares_within_0.3_eV_of_the_conduction_band_bottom_percent": {"Tl 6p": 80, "F 2p": 5, "Br 4p": 4, "Tl 6s": 3, "the rest": 8}, "shares_of_the_highest_filled_state_percent": {"Br 4p": 57, "Tl 6s": 31, "F 2p": 9, "Tl 6p": 2, "the rest": 1}, "shares_of_the_lowest_empty_state_percent": {"Tl 6p": 83, "F 2p": 5, "Tl 6s": 3, "the rest": 8}}, "structure": {"cell": {"a": 12.03, "b": 4.873, "c": 8.869, "beta": 99.48}, "sites": [["Tl", "2a", 0, 0, 0], ["Tl", "4i", 0.1368, 0, 0.4446], ["Tl", "4i", 0.381, 0, 0.239], ["Br", "4i", 0.3496, 0, 0.8217], ["F", "2d", 0, 0.5, 0.5], ["F", "4i", 0.0478, 0, 0.7016]], "relaxed_in": "r²SCAN+rVV10", "starting_structure": "a calculated one from the Alexandria database"}, "ground_state": {"method": "r²SCAN+rVV10", "program": "our DFT code", "energy_above_hull_meV_per_atom": 42, "magnetic_order": "none"}, "notes_on_the_results": {"notes": ["The remaining notes are on the crystal's structure and ground state.", "The crystal's relaxation moved far from the starting structure."]}, "run_times": {"this_property": ["Our DFT code, r²SCAN+rVV10 single point with density of states (10 atoms, 108 k-points, 1,008-point k-mesh for the density of states): 26 s on 16 vCPUs (Intel Xeon)."]}}